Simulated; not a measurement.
{"formula": "Cu2SiS3", "space_group": "Cc", "property": "point defect", "of": {"defect": "interstitial H"}, "method": {"name": "r²SCAN supercell at one k-point, searched from several starting structures in PBEsol, corrected for its size, and set against HSE06's band edges", "program": "VASP 6.6.1, with our DFT code for the band edges and the permittivity, and pydefect 0.10.1 for the correction", "known_error": "Hydrogen's levels were 0.07 eV from measured ones on average in eight semiconductors; formation energies were 0.5 eV off for Schottky and Frenkel pairs, nearly all in halides, and a like calculation of neutral oxygen vacancies was 0.8 eV off."}, "notes": ["Charges from +1 to −1 were calculated, in a supercell of 48 atoms whose images lie 9.6 Å apart. There, at one mean-value k-point, away from Γ, VASP relaxed 13 defect structures with PBEsol, and then, with r²SCAN, the best at each charge that the defect held. A relaxation stops, often at its first step in the second functional, once it is predicted to gain under 4 meV more in the first or 8 meV in the second, and that gain is counted. One that runs out of steps may have up to 50 meV left. The size correction (after Kumagai and Oba) uses a static permittivity of 9.0 to 10.7 by axis.", "H₂ is taken as no richer than at 1000 K and 1 bar, and all else is at 0 K. Steam and hydrogen's other gaseous compounds are counted only as solids at 0 K, so in a crystal that hydrogen reduces easily the true formation energy is higher.", "Only its likeliest places were calculated, so a lower one may have been missed. Only the nearest neighbours are listed, so longer bonds may be left out. HSE06 often makes so wide a gap too narrow, by a few tenths of an eV or, in the widest, by over 2 eV, so levels may lie further from one edge or both than is given, and one just inside the true gap may be missed. The edges' error also passes into the formation energies of charged states, and of those with a shallow or localised carrier.", "The remaining notes are on the crystal's structure and ground state.", "r²SCAN puts Cu's and Ag's filled d levels too high, so such a compound's gap is typically 0.6 to 1.1 eV too narrow, and can close."], "structure": {"cell": {"a": 6.308, "b": 11.103, "c": 6.288, "beta": 108.32}, "sites": [["Cu", "4a", 0, 0.0875, 0], ["Cu", "4a", 0, 0.2549, 0.4969], ["Si", "4a", 0.0215, 0.4152, 0.0197], ["S", "4a", 0.3716, 0.4158, 0.1168], ["S", "4a", 0.3821, 0.2387, 0.6171], ["S", "4a", 0.387, 0.0758, 0.1442]], "relaxed_in": "r²SCAN", "starting_structure": "a calculated one from the Materials Project"}, "values": {"host_band_gap_eV": 2.46, "stable_charges": [1, -1], "transition_levels": [{"charges": "+1/-1", "above_valence_band_eV": 0.94, "below_conduction_band_eV": 1.51}], "formation_energy_with_fermi_level_at_valence_band_top_eV": {"+1": 0.92, "-1": 2.81}, "formation_energy_with_fermi_level_in_mid_gap_eV": 1.58, "growth_for_these_energies": {"favours_the_defect": "most", "chemical_potentials_from_elements_at_0_K_eV": {"H": -0.71}, "in_equilibrium_with": ["H₂ gas at 1000 K and 1 bar"]}}, "ground_state": {"method": "r²SCAN", "program": "our DFT code", "energy_above_hull_meV_per_atom": 6, "magnetic_order": "none"}, "notes_on_the_results": {"notes": ["Aligned by the mean electrostatic potential, HSE06's valence-band top lies 0.72 eV below r²SCAN's, and its conduction-band bottom 0.11 eV above r²SCAN's, whose gap is 1.63 eV with the supercell's settings. Unless it is said below, a deep level stays put while those edges move, so its depth changes by that edge's shift.", "The level (+1/−1) takes more than one electron at once (negative U), and there the charge 0 lies 0.81 eV higher by a hydrogen-like estimate.", "At a charge of +1, it has 1 S at 1.39 Å, and one Cu atom has moved 0.8 Å away from it. At a charge of −1, it has 2 Si at 1.54 to 1.86 Å."]}, "run_times": {"this_property": ["Our DFT code, r²SCAN single point (12 atoms, 45 k-points): 6 s on 4 vCPUs (AMD EPYC 9R45).", "Our DFT code, HSE06 single point with band energies (12 atoms, 45 k-points, bands at 4 k-points): 86 s on 16 vCPUs (AMD EPYC).", "Our DFT code, r²SCAN single point with band energies (12 atoms, 108 k-points, bands at 4 k-points): 20 s on 4 vCPUs (AMD EPYC).", "Our DFT code, r²SCAN DFPT Γ-point phonons, permittivity and Born charges with their ground state (12 atoms, 80 k-points, further k-points of its own for the field's response): 86 s on 16 vCPUs (AMD EPYC).", "pydefect, finite-size charge corrections, 13 runs: 2 to 3 s each on 4 vCPUs (AMD EPYC), summing to 32 s.", "Its runs, timed or not, include those on the perfect crystal, and any on an element, but not those behind its hull of competing phases."]}}